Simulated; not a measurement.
{"formula": "BaTaVO6", "space_group": "P3", "property": "Bader charges", "method": {"name": "r²SCAN, with Bader's analysis of the density", "program": "our DFT code", "known_error": "In our tests on over 100 crystals, our DFT code's and VASP's mean charges of an element differed by 0.01 e in the median, and by about 0.3 e at most, in perchlorates, where our DFT code's match a calculation with all the electrons."}, "notes": ["Sites are numbered by element in the order of the structure's list, and are given only where an element's atoms differ by 0.05 e or more.", "A Bader charge is not an oxidation state: in a salt it's usually smaller, and in an alloy it also counts how the atoms share the space.", "Our own script averages the atoms' charges, and gives any maximum of the density on a bond between two like atoms of a non-metal or metalloid to those atoms.", "The values leave out spin–orbit coupling.", "The remaining notes are on the crystal's structure and ground state.", "In our tests on thirteen oxides of pentavalent V, the gap in r²SCAN was from 13% narrower than the measured one to 30% wider, and more often wider."], "structure": {"cell": {"a": 5.196, "c": 5.696}, "sites": [["Ba", "1a", 0, 0, 0], ["Ta", "1b", "1/3", "2/3", 0.4582], ["V", "1c", "2/3", "1/3", 0.5405], ["O", "3d", 0.398, 0.0158, 0.3049], ["O", "3d", 0.4083, 0.3977, 0.6917]], "relaxed_in": "r²SCAN", "starting_structure": "a calculated one from the Alexandria database"}, "values": {"mean_charges_e": {"Ba": 1.71, "Ta": 2.94, "V": 2.35, "O": -1.17}, "charges_of_unlike_sites_e": {"O1": -1.21, "O2": -1.12}, "mean_basin_volumes_Å3": {"Ba": 25.4, "Ta": 9.4, "V": 6.4, "O": 15.3}}, "ground_state": {"method": "r²SCAN", "program": "our DFT code", "energy_above_hull_meV_per_atom": 78, "magnetic_order": "none"}, "run_times": {"this_property": ["Our DFT code, r²SCAN single point with Bader charges (9 atoms, 7×7×7 k-mesh): 18 s on 4 vCPUs (AMD EPYC)."]}}